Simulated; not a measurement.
{"step": "CH2CH2OH* → CH2CHOH* + H*", "face": "Pt(111)", "about": "Part of a network of reactions for the thermal atomic layer deposition of Pt on itself. The slab was cut from the crystal at rev-vdW-DF2's lattice (a = 3.954 Å), and is 6.8 Å thick, with its lowest 50% of atoms held. In rev-vdW-DF2's tests of this slab with Cl, CO and an adatom, a finer k-mesh than the energies' moved an energy of adsorption by up to 0.02 eV (1.5%), a wider cell (where the site was the same) by 0.03 eV (1.7%), and more held layers by 0.04 eV (2.7%), where the percentages are of those energies' mean size.", "method": "Plane-wave PAW DFT in our DFT code. rev-vdW-DF2 made the structures and vibrations, from starts that learned potentials proposed, and r²SCAN+rVV10, optB88-vdW and RPBE are single points on those structures. optB88-vdW is close kin to rev-vdW-DF2, so their agreement shows little, and RPBE has no dispersion, so it binds large fragments too weakly. A star marks what is adsorbed. Each fragment is alone in its cell on a clean face, where a film that grows is crowded and rough. Energies are electronic, with no zero-point energy unless they say so. The slab is Pt76, with its lowest 38 atoms held, in a cell of 1.29 nm² by 25 Å, with a dipole correction. Its k-mesh is 2×2 shifted for structures and 3×3 shifted for energies, which are extrapolated from a Gaussian smearing of 0.2 eV. Each energy had a search for lower electronic states. rev-vdW-DF2's also tested for a magnet, and the other methods have spin only where it found one. Wavenumbers are with the slab held still, so by the reduced mass the stretch of a bond to one of its atoms is too low, by up to about half where that atom is much the lighter. Reactants and products are each at their lowest found, and apart, from runs that aren't among those timed here. Atoms count as bonded within 1.22 times the sum of their covalent radii plus 0.1 Å, and hollows of different stacking aren't told apart.", "search": "The learned potential PET-MAD began 18 scans and 40 guesses with the bonds half made, and refined the lowest, which it also tried at 24 other places. Another learned potential climbed from 32 copies of the lowest tops. DFT tried 3 of the lowest paths, and a lower one may exist. Moves between sites and conformers are taken to be faster than the step. One calculator jumped between all these structures, which is the likely cause of any warning on its trajectory's energy.", "known_errors": ["Against 15 barriers of small molecules on Ru, Rh, Ir and NiAl, derived from measurements (three are those of functionals that match molecular beams, one of them RPBE), the mean absolute error was 0.41 eV (46% of the mean size) in rev-vdW-DF2, 0.50 (55%) in r²SCAN+rVV10, 0.35 (39%) in optB88-vdW and 0.16 (18%) in RPBE. On average rev-vdW-DF2 put the 7 from the gas 0.56 eV (77%) too low, the 5 splittings on the surface 0.29 eV (31%) too low and the 3 recombinations 0.28 eV (22%) too high. In rev-vdW-DF2, 29 differences between them of over 0.2 eV (0.87 on average) were 58% off, and 86% had the right sign. So rev-vdW-DF2 missed our pass mark (0.2 eV and 25%, with differences under 50% off and 85% right in sign). RPBE met it. Trends between faces are barely tested. No measured case had a halogen, a precursor or a large ligand, or was on Mo or a silicide.", "A random 162 steps were searched again on PET-MAD alone, about three times as hard and from another seed. In rev-vdW-DF2 its top was over 0.1 eV lower (about 14% of a typical barrier) in 24, and that much higher in 11. Only 10 of the lower ones were converged saddles that lead to the products, and those were at most 0.5 eV lower.", "As a test of the program alone, VASP made r²SCAN+rVV10 single points on the same structures for 1099 steps of smaller fragments without spin. Its barriers differed from our DFT code's by a mean 0.004 eV (0.6% of their mean size), and by at most 0.03."], "outcome": "The top is a saddle that was converged on DFT's forces, with a negative curvature along its mode. DFT relaxations from its two sides gave the structures before and after it. Those could stop at 0.05 eV/Å, so either may be a shelf and no true minimum.", "top_above_the_reactants_eV": {"rev-vdW-DF2": 0.46, "r²SCAN+rVV10": 0.52, "optB88-vdW": 0.51, "RPBE": 0.46, "range": "0.06 eV, 12% of their mean size (0.06 eV without RPBE)"}, "reaction_energy_eV": {"rev-vdW-DF2": -0.35, "r²SCAN+rVV10": -0.42, "optB88-vdW": -0.25, "RPBE": -0.28, "range": "0.17 eV, 52% of their mean size (0.17 eV without RPBE)", "signs": "agree"}, "rates": {"about": "By transition-state theory, at kT/h over the highest in free energy of the top and the two sides, with no tunnelling, diffusion or count of equivalent paths. Where two fragments meet, a constant is per site, and is to be multiplied by both coverages. The adsorbate's atoms vibrate harmonically on a rigid slab, with imaginary modes and those under 50 cm⁻¹ raised to that, which understates the entropy of what is loosely bound.", "°C": [200, 300, 400], "forward": {"rev-vdW-DF2_zero_point_change_to_the_top_eV": -0.19, "rev-vdW-DF2_prefactor_over_the_top_at_300_°C_per_s": "1.4e+13", "log10_rate_constant_per_s": {"rev-vdW-DF2": [10.2, 10.8, 11.2], "r²SCAN+rVV10": [9.6, 10.3, 10.8], "optB88-vdW": [9.7, 10.3, 10.8], "RPBE": [10.3, 10.9, 11.3], "range": [0.7, 0.6, 0.5], "range_without_RPBE": [0.6, 0.5, 0.4]}}, "backward": {"rev-vdW-DF2_zero_point_change_to_the_top_eV": -0.01, "rev-vdW-DF2_prefactor_over_the_top_at_300_°C_per_s": "1.0e+13", "log10_rate_constant_per_s": {"rev-vdW-DF2": [4.5, 6.0, 7.1], "r²SCAN+rVV10": [3.2, 4.9, 6.1], "optB88-vdW": [5.0, 6.4, 7.4], "RPBE": [5.3, 6.6, 7.6], "range": [2.1, 1.7, 1.5], "range_without_RPBE": [1.8, 1.5, 1.3]}}}, "in_rev-vdW-DF2": {"apart": {"CH2CH2OH*": "C to 1 Pt; O to 1 Pt", "CH2CHOH*": "C to 1 Pt (×2)", "H*": "H to 3 Pt"}, "along_the_path": {"before": {"eV_against_the_top_on_the_structures_mesh": -0.23, "parting_C4–H6_Å": 1.13, "bonded": "C to 1 Pt"}, "top": {"eV_against_the_top_on_the_structures_mesh": 0.0, "parting_C4–H6_Å": 1.65, "bonded": "C to 1 Pt; H to 1 Pt"}, "after": {"eV_against_the_top_on_the_structures_mesh": -0.41, "parting_C4–H6_Å": 2.95, "bonded": "C to 1 Pt (×2); H to 1 Pt"}}, "at_the_top": {"bonds_to_the_slab_Å": {"C1–Pt(s)": [2.1], "H6–Pt(s)": [1.63]}, "own_bonds_Å": {"C1–H2": 1.1, "C1–H3": 1.1, "C1–C4": 1.46, "C4–H5": 1.1, "C4–O7": 1.32, "O7–H8": 1.01}, "bader_charge_e": 0.28, "bader_charges_e": {"C1": -0.06, "H2": 0.07, "H3": 0.05, "C4": 0.64, "H5": 0.1, "H6": -0.01, "O7": -1.07, "H8": 0.55}, "work_function_eV": {"clean": 5.95, "with_it": 5.27}, "d_band_centre_of_the_bonded_atoms_when_clean_eV": -2.18, "largest_move_of_a_slab_atom_Å": 0.16, "wavenumbers_cm-1": "570i 78 90 122 183 347 439 485 598 654 720 838 976 1004 1087 1192 1324 1377 1410 1758 2948 3008 3029 3056", "structure_Å": "C1 0.00 0.00 2.25; H2 -0.27 -1.01 2.60; H3 -0.76 0.74 2.51; C4 1.30 0.39 2.79; H5 1.36 1.24 3.48; H6 1.96 1.45 1.71; O7 2.27 -0.48 3.01; H8 2.26 -1.19 2.29; Pt(s) -0.11 -0.22 0.16; Pt(s) 2.11 1.46 0.09"}}, "run_times": ["a search for a fragment's poses with the learned potential PET-MAD (84 atoms): 539 s on 16 vCPUs (AMD EPYC).", "a search for a step's saddles with the learned potential PET-MAD (84 atoms): 591 s on 16 vCPUs (Intel Xeon).", "rev-vdW-DF2 search for a saddle and its ends in our DFT code, with the learned potential PET-MAD choosing the steps, 2 runs (84 atoms): 847 to 1,053 s each on 16 vCPUs (AMD EPYC, Intel Xeon).", "rev-vdW-DF2 relaxation of a slab in our DFT code (76 atoms): 85 s on 16 vCPUs (Intel Xeon).", "rev-vdW-DF2 single point on a slab in our DFT code, with a search for lower electronic states, 3 runs (76 to 84 atoms): 26 to 482 s each on 16 vCPUs (AMD EPYC).", "r²SCAN+rVV10 single point on a slab in our DFT code, with a search for lower electronic states, 2 runs (76 to 84 atoms): 201 to 323 s each on 16 vCPUs (AMD EPYC).", "optB88-vdW single point on a slab in our DFT code, with a search for lower electronic states, 2 runs (76 to 84 atoms): 106 to 123 s each on 16 vCPUs (AMD EPYC).", "RPBE single point on a slab in our DFT code, with a search for lower electronic states, 2 runs (76 to 84 atoms): 88 to 111 s each on 16 vCPUs (Intel Xeon).", "searches for saddles and their ends with a learned potential, and not DFT (84 atoms): 12 s on one shared H100.", "rev-vdW-DF2 force constants of an adsorbate by finite differences in our DFT code, 2 runs (84 atoms): 508 to 1,372 s each on 16 vCPUs (AMD EPYC, Intel Xeon)."]}